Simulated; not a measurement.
{"formula": "BaNbF6", "space_group": "R-3m", "property": "magnetic ground state among collinear orders", "method": {"name": "r²SCAN", "program": "dft", "known_error": "On insulators without a U in our tests, it told rightly whether a magnet has a net moment or is an antiferromagnet in 124 of 135, missed measured ordered moments by 0.4 μB on average, and gave an order to 9 of 22 that really have none. Its competing phases and elements may have used any of our builds. Put on one zero, their energies agreed within 0.13 meV per atom in nine of ten, but about one magnetic run in fifty ended in another state."}, "notes": ["The moments are spins alone, and a site's is that within a sphere whose radius is about 0.4 of its atom's shortest bond. That holds only a third to three quarters of a 4d or 5d ion's spin."], "caution": "Some of these results are doubtful; see the notes after them.", "structure": {"cell": {"a": 7.597, "c": 7.292}, "sites": [["Ba", "3a", 0, 0, 0], ["Nb", "3b", 0, 0, 0.5], ["F", "18h", 0.1226, 0.8774, 0.657]], "relaxed_in": "r²SCAN", "starting_structure": "a calculated one, made by putting other elements into a structure from the Materials Project or the Crystallography Open Database and relaxing it with the learned potential PET-OMat"}, "values": {"magnetic_order": "ferromagnetic", "kind_of_order_is_decided_in_this_method": false, "net_moment_μB_per_formula_unit": 1.0, "magnetisation_T": 0.096, "site_moments_μB": {"Nb": 0.48}, "list_of_orders": [{"order": "parallel spins", "energy_meV_per_magnetic_atom": 0}, {"order": "spins opposed in all of the Nb–Nb pairs at 5.01 Å", "energy_meV_per_magnetic_atom": 0.1}, {"order": "spins opposed in 1/3 of the Nb–Nb pairs at 5.01 Å", "energy_meV_per_magnetic_atom": 0.1}, {"order": "spins opposed in half of the Nb–Nb pairs at 5.01 Å", "energy_meV_per_magnetic_atom": 0.3}]}, "ground_state": {"method": "r²SCAN", "program": "dft", "energy_above_hull_meV_per_atom": 45}, "notes_on_the_results": {"notes": ["By their coarse meshes of k-points, the list's energies can be several meV off.", "The lowest orders that were compared lie within 1 meV per magnetic atom of each other, so in this method the crystal would order only below about 10 K, if at all, unless other pairs of spins couple more strongly.", "Another structure of this formula, one from OQMD in space group C2/m, lies 6 meV per atom below the crystal.", "The magnetic order is undecided, since the lowest states are too close to rank with confidence. One of them has opposed spins and no net moment, and the values are for another.", "This is the lowest state found from six collinear starts. The list's distances and energies, per Nb, are from rougher runs with fewer k-points, on the structure relaxed from parallel spins. With the full k-points, and relaxed only where that promised a gain, the best other state lies 0.1 meV per Nb higher. The gap depends on the order: in r²SCAN and on the same k-points, another state, with opposed spins and no net moment, has a gap that is 0.10 eV wider. The list leaves out further states, from +0.3 up.", "Without a U, the gap in r²SCAN of a compound with moments on an open d shell can be several times too narrow."]}}